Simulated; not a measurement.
{"material": "amorphous SiO₂/largely crystalline HfO₂ with an oxide layer of 50% Mg and 50% Nb", "family": "dipole layers between amorphous silica and largely crystalline hafnia", "design": {"dopant": "Nb", "codopant": "Mg", "share": 50}, "added_cations_1e14_per_cm2": {"Mg": 3.63, "Nb": 3.63}, "method": "Learned potentials made this structure. NEP89 quenched the two films, and PET-MAD relaxed them, and then, with every mass set to 25 u, melted the middle of the stack at 5000 K, held it at 3200 K for 4.5 ps, cooled it to 1400 K in 9 ps and then to 100 K, and relaxed it. r²SCAN at 500 eV (PAW, Γ point, dipole correction) then relaxed it for up to 12 steps, towards 0.12 eV/Å. Atoms tagged 0 stayed where the potentials put them, and those tagged 2 moved as one body. The undoped stacks' and crystalline oxides' values were calculated beforehand in the DFT code, with the same PAW files. A threshold shift is the vacuum step of a blank, which is the same stack with a layer of HfO₂, less this stack's.", "check_against_measurements": "This method missed its check: for six elements, differences between mean shifts were 0.32 V off, where 0.25 was allowed and predicting no change gives 0.44. That supports a large change's direction, and not its size. The other quantities are unchecked. No measured shift was compared for Nb.", "limits": "There is no silicon channel, gate metal or fixed charge, and the layer was put at the interface by hand. The potentials have no explicit long-range electrostatics. PET-MAD's energies favour large dipoles more than r²SCAN's do, so it probably exaggerates differences between layers. The slab's free faces can set its gap. The melt's height is fixed by an assumed volume for each oxide, which the added thickness mostly repeats.", "note": "This is one small glass. Its step scatters from glass to glass by 0.6 to 1.2 V, depending on the layer, so only the mean of many is a prediction. A state's shares are as the DFT code divides it among the atoms, and another division would give other shares.", "zero_of_the_shifts": "The blank only adds HfO₂ to HfO₂, which should shift nothing, yet its vacuum step lies 0.26 ± 0.05 V from that of the stack with no layer, for an unknown cause. So the zero of these shifts is unsure by about that much, and those from the blank were mostly more negative than the measured ones. This layer's mean shift is negative from the blank and positive from the stack with no layer, so the calculation doesn't show which way it moves a threshold.", "threshold_shift_of_all_cells_V": {"mean": -0.062, "standard_error": 0.082, "cells": 128, "mean_from_the_stack_with_no_layer": 0.203}, "r2SCAN": {"vacuum_step_hafnia_less_silica_eV": -2.287, "slab_gap_eV": 2.642, "highest_filled_state_shares": {"O": 0.94, "Si": 0.04, "Hf": 0.0, "Mg": 0.01, "Nb": 0.0}, "lowest_empty_state_shares": {"O": 0.32, "Si": 0.0, "Hf": 0.05, "Mg": 0.0, "Nb": 0.62}, "threshold_shift_V": 0.935, "largest_force_left_eV_per_angstrom": 0.074, "dopants": {"Mg": {"effective_coordination_number": 3.99, "oxygen_bond_angstrom": 2.027, "share_of_its_oxygens_on_Si": 0.53, "share_of_its_oxygens_on_Hf": 0.53}, "Nb": {"effective_coordination_number": 4.6, "oxygen_bond_angstrom": 1.911, "share_of_its_oxygens_on_Si": 0.18, "share_of_its_oxygens_on_Hf": 0.65}}, "Si_O_Si_bridges": 42, "oxygens_on_one_Si": 12, "O_O_bonds": 0}, "structure_from_the_learned_potentials": {"cell_angstrom": [10.5, 10.5, 29.0], "elements": "O O O O Si O O Si O Si O Si O O O O O Si Si O O Si Si Si O Si O O O Si O O O Si Si O O O Si O Si O O Si O Si O O Si O O O O O Si O O O O O O Si O Si Si O O O Si O O Si O O Hf O O O O O Hf O Hf Hf O O O Hf Hf O Hf Hf O O Hf Hf O O O O O O O O O Hf O O Hf Hf O O O O O O O Hf O O O Hf Hf Hf O Hf Hf O O O Hf O O O Hf O O O Hf O Hf O Hf O O Mg O O Nb Nb O O O Mg O Nb O O O Mg O Mg O Nb O O", "tags": "1110101011001110101010100111111101010000011100000000000110011100111100011122121222121121222221111111221212212122121121211121112222122112211121221111111111111111111111", "positions_angstrom": [[6.107, 4.289, 15.916], [7.622, 8.212, 9.878], [10.178, 3.924, 9.92], [5.884, 2.443, 5.697], [0.887, 1.441, 11.77], [0.564, 1.267, 5.612], [6.062, 9.223, 14.809], [8.22, 1.629, 8.497], [8.875, 6.066, 9.525], [4.022, 5.181, 10.608], [4.979, 0.571, 7.462], [3.121, 4.092, 7.879], [4.215, 7.66, 13.127], [0.49, 8.701, 10.247], [0.909, 8.045, 12.97], [8.508, 2.124, 5.457], [9.063, 9.022, 11.917], [9.2, 8.319, 6.074], [1.414, 7.869, 9.19], [8.0, 7.351, 5.468], [5.692, 1.215, 9.825], [5.835, 0.018, 8.715], [7.655, 8.287, 11.526], [1.862, 1.843, 8.974], [3.276, 1.653, 5.828], [4.358, 7.744, 9.286], [8.525, 1.929, 10.049], [3.188, 4.951, 9.228], [3.003, 5.25, 11.881], [3.638, 1.602, 13.181], [8.099, 3.92, 11.794], [0.933, 6.321, 9.348], [7.012, 6.582, 7.745], [10.26, 5.537, 10.153], [3.934, 6.487, 6.366], [2.886, 8.169, 9.803], [9.583, 1.3, 7.693], [5.411, 6.386, 5.672], [4.66, 1.943, 6.646], [0.157, 7.94, 5.425], [6.974, 6.236, 6.144], [0.673, 10.459, 12.285], [3.224, 2.01, 9.868], [9.148, 3.119, 10.96], [1.915, 0.639, 7.882], [9.534, 1.0, 6.09], [1.792, 3.168, 8.011], [2.84, 7.321, 5.507], [8.152, 7.243, 8.705], [7.395, 0.229, 8.309], [2.162, 9.77, 5.621], [4.149, 7.168, 7.808], [7.429, 4.682, 5.825], [3.195, 5.057, 6.591], [1.643, 8.293, 6.004], [2.462, 7.621, 15.396], [4.859, 6.581, 10.317], [9.048, 9.944, 5.823], [7.467, 2.858, 7.739], [10.409, 5.636, 11.775], [5.013, 3.869, 10.595], [3.028, 7.823, 16.899], [4.41, 3.12, 7.736], [1.981, 0.748, 6.237], [4.698, 2.277, 10.505], [0.857, 1.419, 10.15], [5.268, 9.089, 9.175], [2.168, 2.112, 12.586], [7.337, 3.072, 6.13], [9.196, 7.953, 7.677], [1.437, 8.235, 7.601], [0.163, 8.975, 11.816], [6.044, 1.304, 16.28], [0.331, 8.843, 19.765], [2.161, 0.572, 23.147], [0.409, 6.97, 23.572], [4.457, 7.16, 17.127], [2.164, 9.818, 21.563], [6.631, 5.749, 18.434], [5.662, 9.826, 21.56], [9.16, 0.573, 23.145], [5.662, 7.299, 21.76], [8.756, 9.818, 19.477], [5.661, 0.576, 23.144], [0.506, 3.179, 19.851], [8.373, 3.332, 17.613], [5.661, 2.049, 21.754], [5.611, 4.377, 19.469], [7.412, 8.412, 22.043], [7.412, 4.53, 23.517], [5.661, 5.825, 23.148], [0.413, 3.158, 22.045], [3.912, 4.529, 23.52], [0.383, 2.783, 16.265], [10.438, 7.262, 18.285], [9.367, 4.256, 19.428], [5.762, 2.876, 18.12], [3.688, 0.017, 13.499], [4.116, 8.709, 19.837], [10.284, 2.584, 12.118], [0.411, 4.528, 23.517], [9.162, 7.294, 21.751], [3.482, 0.858, 19.47], [7.414, 6.972, 23.57], [7.37, 8.416, 19.974], [7.412, 3.162, 22.043], [2.161, 7.291, 21.757], [9.239, 1.104, 18.602], [3.91, 8.41, 22.047], [2.327, 5.446, 19.53], [7.412, 9.78, 23.518], [0.41, 9.778, 23.514], [7.018, 0.654, 19.346], [2.161, 2.041, 21.756], [2.937, 9.366, 17.372], [2.049, 7.229, 18.247], [3.909, 6.971, 23.575], [0.502, 4.765, 15.973], [9.162, 2.044, 21.756], [4.733, 1.809, 12.048], [3.643, 3.555, 19.852], [2.313, 2.407, 18.713], [3.911, 3.162, 22.045], [0.448, 8.415, 14.949], [4.279, 5.999, 19.564], [2.334, 9.71, 19.222], [2.161, 5.822, 23.149], [5.661, 4.577, 21.562], [3.911, 1.721, 23.571], [3.913, 9.78, 23.521], [10.362, 0.996, 16.801], [7.41, 1.723, 23.569], [9.159, 9.822, 21.56], [1.796, 4.502, 17.87], [5.601, 7.568, 18.718], [9.162, 4.571, 21.559], [0.411, 1.719, 23.575], [9.117, 8.753, 17.795], [7.559, 9.057, 16.125], [0.727, 10.197, 15.648], [9.161, 5.824, 23.143], [3.36, 2.528, 17.048], [0.412, 8.408, 22.042], [2.164, 4.57, 21.564], [6.275, 9.138, 17.729], [5.242, 10.487, 19.731], [6.4, 9.311, 11.913], [1.224, 0.745, 18.328], [7.683, 5.248, 16.531], [5.091, 9.185, 13.271], [4.076, 2.51, 14.44], [8.338, 0.556, 16.397], [7.489, 3.57, 20.006], [1.299, 4.3, 12.488], [9.032, 8.618, 14.874], [4.946, 2.744, 16.131], [9.038, 4.902, 15.237], [7.341, 6.962, 16.183], [0.234, 6.875, 16.327], [2.609, 6.616, 13.484], [1.448, 5.051, 14.312], [8.583, 5.491, 12.712], [0.291, 5.922, 19.8], [7.412, 1.703, 17.802], [9.252, 5.581, 17.882], [7.496, 6.957, 12.347]]}, "structure_after_r2SCAN": {"cell_angstrom": [10.5, 10.5, 29.0], "elements": "O O O O Si O O Si O Si O Si O O O O O Si Si O O Si Si Si O Si O O O Si O O O Si Si O O O Si O Si O O Si O Si O O Si O O O O O Si O O O O O O Si O Si Si O O O Si O O Si O O Hf O O O O O Hf O Hf Hf O O O Hf Hf O Hf Hf O O Hf Hf O O O O O O O O O Hf O O Hf Hf O O O O O O O Hf O O O Hf Hf Hf O Hf Hf O O O Hf O O O Hf O O O Hf O Hf O Hf O O Mg O O Nb Nb O O O Mg O Nb O O O Mg O Mg O Nb O O", "tags": "1110101011001110101010100111111101010000011100000000000110011100111100011122121222121121222221111111221212212122121121211121112222122112211121221111111111111111111111", "positions_angstrom": [[5.909, 4.607, 15.67], [7.556, 8.223, 9.828], [10.132, 3.945, 9.921], [5.884, 2.443, 5.697], [0.768, 1.512, 11.714], [0.564, 1.267, 5.612], [5.868, 9.495, 14.624], [8.22, 1.629, 8.497], [8.87, 6.102, 9.559], [4.017, 5.192, 10.6], [4.979, 0.571, 7.462], [3.121, 4.092, 7.879], [4.118, 7.795, 13.027], [0.454, 8.803, 10.126], [0.766, 8.108, 12.796], [8.508, 2.124, 5.457], [8.971, 9.188, 11.759], [9.2, 8.319, 6.074], [1.406, 7.884, 9.177], [8.0, 7.351, 5.468], [5.697, 1.226, 9.814], [5.835, 0.018, 8.715], [7.581, 8.366, 11.466], [1.862, 1.843, 8.974], [3.276, 1.653, 5.828], [4.348, 7.745, 9.283], [8.476, 1.953, 10.049], [3.183, 4.949, 9.227], [2.989, 5.308, 11.855], [3.489, 1.667, 13.091], [8.015, 4.02, 11.74], [0.924, 6.347, 9.39], [7.012, 6.582, 7.745], [10.245, 5.551, 10.173], [3.934, 6.487, 6.366], [2.873, 8.157, 9.821], [9.583, 1.3, 7.693], [5.411, 6.386, 5.672], [4.66, 1.943, 6.646], [0.157, 7.94, 5.425], [6.974, 6.236, 6.144], [0.603, 10.523, 12.232], [3.21, 1.981, 9.874], [9.056, 3.176, 10.943], [1.915, 0.639, 7.882], [9.534, 1.0, 6.09], [1.792, 3.168, 8.011], [2.84, 7.321, 5.507], [8.152, 7.243, 8.705], [7.395, 0.229, 8.309], [2.162, 9.77, 5.621], [4.149, 7.168, 7.808], [7.429, 4.682, 5.825], [3.195, 5.057, 6.591], [1.643, 8.293, 6.004], [2.273, 7.899, 15.187], [4.87, 6.577, 10.299], [9.048, 9.944, 5.823], [7.467, 2.858, 7.739], [10.399, 5.631, 11.789], [4.976, 3.854, 10.634], [2.852, 8.15, 16.668], [4.41, 3.12, 7.736], [1.981, 0.748, 6.237], [4.686, 2.264, 10.49], [0.792, 1.484, 10.107], [5.226, 9.106, 9.169], [2.058, 2.24, 12.471], [7.337, 3.072, 6.13], [9.196, 7.953, 7.677], [1.437, 8.235, 7.601], [0.06, 9.08, 11.664], [5.86, 1.609, 16.073], [0.11, 9.158, 19.524], [1.936, 0.9, 22.878], [0.183, 7.299, 23.303], [4.266, 7.46, 16.901], [1.939, 10.147, 21.294], [6.415, 6.048, 18.19], [5.437, 10.154, 21.291], [8.935, 0.902, 22.876], [5.436, 7.627, 21.492], [8.538, 10.14, 19.219], [5.436, 0.904, 22.875], [0.29, 3.505, 19.576], [8.164, 3.67, 17.36], [5.436, 2.377, 21.485], [5.386, 4.688, 19.207], [7.187, 8.741, 21.774], [7.187, 4.859, 23.248], [5.436, 6.154, 22.879], [0.188, 3.487, 21.776], [3.687, 4.858, 23.251], [0.197, 3.054, 16.088], [10.231, 7.578, 18.04], [9.146, 4.586, 19.169], [5.553, 3.178, 17.886], [3.418, 0.099, 13.446], [3.913, 9.018, 19.583], [10.137, 2.59, 12.114], [0.186, 4.857, 23.248], [8.937, 7.622, 21.482], [3.265, 1.165, 19.213], [7.189, 7.301, 23.301], [7.163, 8.721, 19.714], [7.187, 3.491, 21.774], [1.936, 7.62, 21.488], [9.035, 1.418, 18.345], [3.685, 8.739, 21.778], [2.113, 5.771, 19.292], [7.186, 10.109, 23.249], [0.185, 10.106, 23.245], [6.818, 0.978, 19.105], [1.936, 2.37, 21.487], [2.792, 9.702, 17.116], [1.851, 7.605, 18.028], [3.684, 7.3, 23.306], [0.36, 5.032, 15.807], [8.937, 2.373, 21.487], [4.672, 1.715, 12.017], [3.406, 3.875, 19.586], [2.094, 2.698, 18.457], [3.686, 3.49, 21.776], [0.281, 8.667, 14.715], [4.063, 6.313, 19.322], [2.118, 10.004, 18.948], [1.936, 6.15, 22.88], [5.436, 4.905, 21.293], [3.685, 2.05, 23.302], [3.687, 10.108, 23.252], [10.169, 1.253, 16.548], [7.185, 2.051, 23.3], [8.934, 10.15, 21.291], [1.57, 4.868, 17.613], [5.407, 7.87, 18.482], [8.937, 4.9, 21.29], [0.186, 2.048, 23.306], [8.933, 9.087, 17.545], [7.388, 9.381, 15.895], [0.563, 10.438, 15.45], [8.936, 6.153, 22.874], [3.16, 2.905, 16.824], [0.187, 8.736, 21.774], [1.938, 4.899, 21.295], [6.078, 9.458, 17.508], [5.035, 10.766, 19.412], [6.298, 9.371, 11.802], [1.011, 1.026, 18.085], [7.496, 5.558, 16.264], [4.913, 9.362, 13.091], [3.904, 2.687, 14.266], [8.145, 0.882, 16.145], [7.268, 3.88, 19.74], [1.322, 4.346, 12.451], [8.864, 8.923, 14.674], [4.765, 3.058, 15.915], [8.866, 5.195, 14.971], [7.154, 7.273, 15.957], [0.047, 7.15, 16.104], [2.475, 6.784, 13.327], [1.401, 5.219, 14.226], [8.55, 5.547, 12.74], [0.08, 6.242, 19.553], [7.219, 2.025, 17.565], [9.004, 5.932, 17.655], [7.523, 7.063, 12.334]]}, "run_times": ["melt and quench of 2 cells with the learned potential PET-MAD, 64 runs (166 atoms): 3,460 to 5,289 s each on 4 vCPUs (AMD EPYC).", "r²SCAN relaxation, 128 runs (166 atoms): 103 to 1,461 s each on 16 vCPUs (AMD EPYC, Intel Xeon).", "HSE06 single point, 4 runs (166 atoms): 423 to 511 s each on 16 vCPUs (AMD EPYC)."]}